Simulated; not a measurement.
{"formula": "Er3CuSnS7", "space_group": "P6_3", "property": "elastic stiffness", "method": {"name": "r²SCAN, from the stresses under strains of about 1% with the atoms relaxed, at 0 K", "program": "our DFT code", "known_error": "In our tests of r²SCAN on semiconductors and insulators without moments, the bulk modulus was typically 6% from the measured one (167 crystals), and the shear modulus 4%, mostly too high (57)."}, "notes": ["The constants are the independent ones, in Voigt's notation, with x along a and y in the plane of a and b.", "The first three moduli are a polycrystal's, as Hill's means of Reuss's and Voigt's bounds, and they give the sound speeds and the Debye temperature. The hydrostatic bulk modulus is a single crystal's, in the limit of zero pressure. The minimum conductivity is Cahill's estimate of what vibrations alone would carry in the same solid fully disordered, at high temperature, and isn't the crystal's.", "An elastically stable crystal can still have unstable vibrations.", "With 4f held in the core, any softening from those electrons' order or their response to a strain is left out. In our tests on 19 such crystals of trivalent lanthanides, eight of them elements, the bulk modulus was typically 4% from the measured one.", "The values leave out spin–orbit coupling.", "The remaining notes are on the crystal's structure and ground state.", "Er is calculated as trivalent, with its 4f electrons held in the core, so their moment and levels are left out. Its PAW file is pslibrary's, regenerated with an added f projector that was set by agreement with VASP.", "r²SCAN puts Cu's and Ag's filled d levels too high, so such a compound's gap is typically 0.6 to 1.1 eV too narrow, and can close.", "The ground state's values with spin–orbit coupling are our DFT code's without it, plus the changes that VASP finds in r²SCAN, since our DFT code can't add it with our PAW files that hold 4f electrons in the core."], "values": {"bulk_modulus_GPa": 67.3, "shear_modulus_GPa": 31.7, "young_modulus_GPa": 82.1, "poisson_ratio": 0.3, "elastically_stable": true, "elastic_constants_GPa": {"C11": 118, "C12": 44.7, "C13": 48.8, "C33": 89.0, "C44": 31.2}, "density_g_per_cm3": 6.02, "hydrostatic_bulk_modulus_GPa": 66.8, "bulk_modulus_bounds_GPa": [66.8, 67.8], "shear_modulus_bounds_GPa": [31.2, 32.1], "universal_anisotropy_index": 0.16, "bulk_over_shear_modulus": 2.13, "young_moduli_along_x_y_z_GPa": [88.2, 88.2, 59.8], "linear_compressibilities_along_x_y_z_per_TPa": [4.12, 4.12, 6.72], "longitudinal_sound_speed_km_per_s": 4.27, "transverse_sound_speed_km_per_s": 2.29, "mean_sound_speed_km_per_s": 2.56, "debye_temperature_K": 277, "minimum_lattice_thermal_conductivity_W_per_m_K": 0.65}, "structure": {"cell": {"a": 9.634, "c": 6.234}, "sites": [["Er", "6c", 0.1553, 0.3604, 0], ["Cu", "2a", 0, 0, 0.1217], ["Sn", "2b", "1/3", "2/3", 0.4358], ["S", "2b", "1/3", "2/3", 0.8182], ["S", "6c", 0.0817, 0.5592, 0.2521], ["S", "6c", 0.1191, 0.2628, 0.5859]], "relaxed_in": "r²SCAN", "starting_structure": "a calculated one from the Materials Project"}, "ground_state": {"method": "r²SCAN", "program": "our DFT code", "energy_above_hull_meV_per_atom": 31, "magnetic_order_without_4f_moments": "none"}, "run_times": {"this_property": ["Our DFT code, r²SCAN relaxation in a fixed cell for the elastic constants, 5 runs (24 atoms, 45 k-points): from 19 s to 55 s (both of those: 5 steps) on 16 vCPUs (AMD EPYC), summing to 2.9 min."]}}